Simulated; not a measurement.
{"film": "amorphous In–Ga–Zn oxide (In:Ga:Zn = 5:1:6)", "defect": "one Cl in place of an O", "series": "Cl atoms in place of O in amorphous In–Ga–Zn oxide (In:Ga:Zn = 5:1:6), from site to site", "method": "Plane-wave PAW DFT in our DFT code, at the one k-point (¼, ¼, ¼) and at the film's own fixed lattice. r²SCAN found the structures, with the middle of a smooth cutoff at 330 eV in the searches and then at 540 eV. HSE06, DD-PBE0 and HISS are single points at those structures, at 510 eV. DD-PBE0 has 1/ε∞ = 0.256 of exact exchange, by the film's calculated ε∞, and HISS is a double range-separated hybrid. An even number of electrons was relaxed without spin, and then tested for a lower magnetic state in r²SCAN, but not in the hybrids. \"HSE06, relaxed\" is no single point, but has each structure converged again in HSE06. At each charge DFT relaxed starting structures about the site. Where a first round of those gave a form of the wanted sort, with an even number of electrons, a learned potential proposed more. The lowest form of that sort was taken, which needn't be the lowest in the cell. Where hops were searched, it then settled, step by step, into any lower minimum that it reaches with its charge kept, either over less than 0.2 eV or, if that minimum is no hop away, by a way no higher than its lowest hop. The film wasn't annealed about it. At +1 it's the ion Cl⁻ at the chosen O's site, or within 2.5 Å of it. At −1, r²SCAN searched for a form that traps two further electrons on metals, of which one lies within 4.2 Å of that site or of the ion. Where there is none, or the level (+1/−1) lies over the conduction edge, it's a shallow donor as far as this search shows, and any such trap is at most metastable. Its starts had the ion at or beside its site, so that form and level are for an ion that has had no time to diffuse away. Parting into a neutral vacancy and a distant ion is often lower, and is estimated apart, where both were calculated. That adds the vacancy's formation energy to that of the added ion that is its cell's lowest in r²SCAN, with no interaction or barrier. Charge 0 wasn't searched, since all three traps of one electron that we tested gave it to the band in a larger cell. A formation energy has the Fermi level at the same method's conduction edge, counts Cl from ½Cl₂ and O from ½O₂ at rest, and has Kumagai and Oba's correction for a charge's images. A level (q/q′) is the Fermi level at which those charges' lowest forms tie. Unless they say otherwise, levels are counted from the same method's conduction edge in the perfect cell, with its atoms at rest, so a positive one is in the band. The valence edge is that cell's highest filled level, and a level under it means that the holes would rather be in the band. Two charges' forms may lie at different places, and what is calculated from both then includes the energy of that move. The edges are from a 2×2×2 mesh through Γ. Electrons that spread over more than a quarter of the atoms are the band's, and give no value. Atoms' charges and spins, lengths and harmonic wavenumbers are r²SCAN's, the last with all but the defect's own atoms held. A free energy adds the ideal gases, those atoms' modes and an O₂'s spin states, less the chosen O's three modes for each O of the film that those atoms include or replace, and no other change in the film's vibrations or edges. To see whether the glass itself had relaxed, each of r²SCAN's forms was undone and relaxed, which can miss a gain. A form one hop away wasn't, and may include one. It's the end of a hop that was recorded, and others may end lower. In, Ga and Zn count as bonded to O, F or N within 2.65, 2.35 and 2.5 Å, and to Cl within 0.35 more. Two anions are bonded within 2.1 Å, or 2.3 with Cl. A metal's count of O leaves out an added O₂. Its bond to O is broken or made if it passes that length by 0.15 Å on both sides. Coordinates are in Å from the middle of the defect's anions, or from the O that has most of a lone hole, as are a form's distances to the chosen site and to other forms. The film's change leaves out any atom that is added or taken out, with its bonds.", "film's_making": "The film is modelled by 7 cubic, periodic and stoichiometric cells of 162 atoms, with no surface and no hydrogen of their own. A learned potential cooled each from a melt, at 10 K/ps from 1,900 to 700 K, at no pressure. 1 more of this film's cells was dropped for beginning to crystallise. r²SCAN relaxed the cells to zero pressure, though a cube keeps a shear stress of about 1 GPa, and aged them: it put a vacancy (neutral, and +2) or a proton at each O, or a hydride beside each metal atom, relaxed, undid that and relaxed again, and kept any form that was over 0.04 eV lower with no O–O or metal–metal bond. A wider search can still find lower ones. A sputtered or ALD film isn't made so, and its structure may differ.", "known_errors": "At 30 sites of ten such defects in three compositions, r²SCAN's search was repeated with up to twice the starts and other random shakes. Of their 55 forms, 51 kept their energy within 0.05 eV. The other four differed by 0.3 to 0.5 eV (20 to 35% of r²SCAN's mean gap), two each way, so a search can miss a lower form. The two that fell were among the five traps beside F or Cl, so the level (+1/−1) may well be too high, there by 0.15 eV. In cells four times as large, relaxed again in r²SCAN at the lower cutoff and with no new search, 55 formation energies moved by 0.13 eV, and 39 levels by 0.12 (root mean squares; both about 9% of that gap). Those of charged added O, of two holes and of two trapped electrons moved by up to 0.5. At the same structures, 16 r²SCAN levels differed in VASP by 0.04 eV, and 47 formation energies by 0.08 (root mean squares; 3 and 6% of that gap). At 15 sites this defect's formation energy at +1 was higher there, by 0.13 eV (9%) on average, for a reason that we haven't traced. From each method's conduction edge, 27 two-electron levels of added O, and of N, F or Cl in an O's place, lay on average 0.60 eV higher in r²SCAN than in the RPA with G₀W₀'s edge, and 0.42 higher in HSE06 (20 and 14% of G₀W₀'s gap). DD-PBE0's and HISS's differed from the RPA's by 2 and 4% of it (root mean squares).", "lab_check": "No energy or level of this defect in an amorphous film was compared with a measurement, so those and their trends with composition are unchecked. In crystals, the enthalpies of making ZnCl₂, GaCl₃ and InCl₃ from their metals' oxides and Cl₂, with O₂ given off, were compared with measured ones, at 298 K and with r²SCAN's harmonic modes. HSE06's were 0.06 eV off for each Cl (a root mean square; 25% of these small enthalpies), within our bar of 0.2 eV, r²SCAN's 28%, DD-PBE0's 24% and HISS's 9%. HSE06's changes between metals were off by 12% of the measured changes, within our bar of 50%. None has dispersion, which would lower these open crystals, so errors may cancel there. HSE06's gap of amorphous InGaZnO₄ is 21% under measured ones, and DD-PBE0's and HISS's are 8 to 9% over.", "cell": {"atoms": "In30 Ga6 Zn36 O90", "side_Å": 12.78, "film's_density_g/cm³": 6.14}, "site": "cell 5, site 76 (Zn4), an O that was chosen at random, apart from its cell's others", "that_O_in_the_perfect_film": {"its_metals_(and_how_many_O_each_has)": "Zn at 1.91 Å (4 O), Zn at 1.93 Å (4 O), Zn at 1.94 Å (4 O), Zn at 1.98 Å (4 O)", "Bader_charge_e": -1.28, "electron's_potential_energy_over_the_mean_at_O_eV": -0.13, "atoms_within_3.5_Å_of_it_xyz": "O 0.00 0.00 0.00; Zn -0.38 1.78 -0.59; Zn -1.56 -0.71 0.90; Zn 1.60 -0.12 1.10; Zn 0.34 -1.08 -1.63; O 2.23 -1.79 0.17; O -0.71 -1.90 2.15; O 2.04 1.98 0.99; O -2.78 -1.20 -0.59; O -1.02 -0.38 -2.94; O 1.00 2.32 -1.85; O -2.27 1.98 -1.33; O 1.88 -0.36 -2.68; O -2.99 0.56 1.32; O -0.83 3.13 0.79; O -0.10 -2.98 -1.64"}, "cell's_gap_eV": {"r²SCAN": 1.11, "HSE06": 2.16, "DD-PBE0": 2.91, "HISS": 3.03, "HSE06, relaxed": 2.22}, "calculated_static_permittivity_in_the_correction": 13.6, "charges": [{"charge": "+1", "starting_structures": "26", "it_is": "a chloride ion", "its_anions": [{"atom": "Cl", "its_metals_(and_how_many_O_each_has)": "Zn at 2.25 Å (3 O), Zn at 2.33 Å (3 O), Zn at 2.43 Å (4 O), Zn at 2.74 Å (4 O)", "Bader_charge_e": -0.64}], "from_the_chosen_site_Å": 0.68, "film's_change": {"furthest_move": "Zn by 0.83 Å", "move_over_0.5_Å": "1 Zn and 2 O", "bonds_broken": "1 In–O and 2 Zn–O", "bonds_made": "1 Ga–O and 3 Zn–O"}, "atoms_within_3.5_Å_xyz": "Cl 0.00 0.00 0.00; Zn -0.66 1.68 -1.34; Zn -1.95 -1.13 0.60; Zn 2.21 -0.85 0.56; Zn 0.42 -1.55 -2.22; O 1.76 -2.21 -0.78; O -0.87 -2.27 1.65; O 2.11 2.06 0.38; O 1.58 -0.74 2.59; O -1.03 2.95 0.18; O 0.83 2.05 -2.46; Zn -2.36 1.95 1.30; O -1.02 -0.46 -3.15; O -3.24 0.28 0.79; O -2.94 -1.55 -1.02", "its_own_atoms'_wavenumbers_cm⁻¹": [304, 250, 115], "formation_energy_eV": {"r²SCAN": 1.46, "HSE06": 1.78, "DD-PBE0": 2.1, "HISS": 2.22, "HSE06, relaxed": 1.81}, "of_which_the_images'_correction_in_r²SCAN_eV": 0.08, "to_add_for_a_free_energy_eV": {"against": "1 bar of Cl₂ and 0.2 bar of O₂", "100 °C": -0.06}}, {"charge": "−1", "starting_structures": "39, of which 28 shared their charge with a band, or had no bond to hold it", "it_is": "a chloride ion, with two electrons trapped near it", "its_anions": [{"atom": "Cl", "its_metals_(and_how_many_O_each_has)": "Zn at 2.26 Å (3 O), Zn at 2.32 Å (3 O), Zn at 2.37 Å (3 O), Zn at 2.53 Å (4 O)", "Bader_charge_e": -0.64}], "trapped_electrons": {"of_the_highest_filled_level": "In with 4 O has 22% (and gains 0.74 e), In with 5 O has 9% (and gains 0.21 e)", "closest_of_those_metals": "In–In at 2.97 Å, against 3.48 in the perfect film"}, "from_the_chosen_site_Å": 0.42, "film's_change": {"furthest_move": "O by 1.66 Å", "move_over_0.5_Å": "5 O and 1 Zn", "bonds_broken": "2 In–O and 5 Zn–O", "bonds_made": "1 Ga–O and 4 Zn–O"}, "atoms_within_3.5_Å_xyz": "Cl 0.00 0.00 0.00; Zn -0.62 1.86 -1.13; Zn -1.89 -1.04 0.86; Zn 2.10 -0.74 0.83; Zn 0.46 -1.51 -1.98; O 1.84 -2.20 -0.53; O -0.82 -2.17 1.91; O 1.30 1.61 2.20; O -0.96 -0.42 -3.02; O 0.87 2.18 -2.23; O -1.02 3.07 0.39; O -2.85 -1.45 -0.80; O -3.16 0.38 1.01; O 3.32 0.22 -0.45; Zn -2.30 2.06 1.53; O 1.85 -1.13 2.72", "its_own_atoms'_wavenumbers_cm⁻¹": [304, 256, 158], "trapped_electrons'_Kohn–Sham_level_from_the_conduction_edge_eV": {"r²SCAN": 0.19, "HSE06": -0.28, "DD-PBE0": -0.95, "HISS": -0.67, "HSE06, relaxed": -0.48}, "formation_energy_eV": {"r²SCAN": 2.99, "HSE06": 2.92, "DD-PBE0": 2.59, "HISS": 2.73, "HSE06, relaxed": 2.85}, "of_which_the_images'_correction_in_r²SCAN_eV": 0.1, "to_add_for_a_free_energy_eV": {"against": "1 bar of Cl₂ and 0.2 bar of O₂"}}], "between_the_charges'_forms_in_r²SCAN_Å": {"+1 and −1": 0.3}, "levels_from_the_conduction_edge_eV": {"(+1/−1)": {"r²SCAN": 0.76, "HSE06": 0.57, "DD-PBE0": 0.25, "HISS": 0.25, "HSE06, relaxed": 0.52}}, "stablest_of_these_charges_at_the_conduction_edge,_before_any_hop": {"r²SCAN": "+1", "HSE06": "+1", "DD-PBE0": "+1", "HISS": "+1", "HSE06, relaxed": "+1"}, "those_methods_agree_on_it": true, "formation_energy_of_this_site's_bare_vacancy,_before_any_settling_elsewhere,_by_charge_eV": {"+2": {"r²SCAN": 3.21, "HSE06": 3.57, "DD-PBE0": 4.27, "HISS": 4.98, "HSE06, relaxed": 3.62}, "0": {"r²SCAN": 3.51, "HSE06": 3.39, "DD-PBE0": 3.42, "HISS": 3.93, "HSE06, relaxed": 3.38}}, "energy_of_filling_it_from_½Cl₂,_with_electrons_at_the_conduction_edge_eV": {"from charge 0 to +1": {"r²SCAN": -2.05, "HSE06": -1.61, "DD-PBE0": -1.32, "HISS": -1.71, "HSE06, relaxed": -1.57}, "from charge +2 to +1": {"r²SCAN": -1.75, "HSE06": -1.79, "DD-PBE0": -2.17, "HISS": -2.75, "HSE06, relaxed": -1.82}}, "if_it_parts_into_that_vacancy_and_a_distant_ion": {"added_ions_compared_in_this_cell": 1, "formation_energy_of_the_lowest_at_−1_eV": {"r²SCAN": -0.59, "HSE06": -0.59, "DD-PBE0": -0.95, "HISS": -1.36, "HSE06, relaxed": -0.61}, "its_sum_with_the_neutral_vacancy's_eV": {"r²SCAN": 2.92, "HSE06": 2.8, "DD-PBE0": 2.46, "HISS": 2.57, "HSE06, relaxed": 2.76}, "that_sum_over_the_searched_form_at_−1_eV": {"r²SCAN": -0.07, "HSE06": -0.12, "DD-PBE0": -0.13, "HISS": -0.16, "HSE06, relaxed": -0.08}, "level_(+1/−1)_with_that_sum,_from_the_conduction_edge_eV": {"r²SCAN": 0.73, "HSE06": 0.51, "DD-PBE0": 0.18, "HISS": 0.17, "HSE06, relaxed": 0.48}}, "notes": ["At charge −1, in r²SCAN and HSE06, the highest filled level lies over the conduction edge or within 0.3 eV of it, so in a larger cell the band may take its electrons.", "In r²SCAN, HSE06, DD-PBE0, HISS and relaxed HSE06 it's a shallow donor here, unless the ion can leave its site behind, and this form at −1 is at most metastable."], "note_on_the_runs": "A run of rough relaxations has up to four, with the time of all and the steps of the longest.", "run_times": ["rough r²SCAN relaxations of a search, in our DFT code, 28 runs (162 atoms): 257 to 1,772 s each on 4 vCPUs (AMD EPYC, Intel Xeon).", "relaxations with a learned potential, and not DFT (162 atoms): 8 s on one shared H100.", "r²SCAN relaxation and single point, in our DFT code, 4 runs (162 atoms): 147 to 350 s each on 8 vCPUs (AMD EPYC, AMD EPYC 9755).", "single points in HSE06, DD-PBE0, HISS, with the search for lower states, in our DFT code, 2 runs (162 atoms): 39 to 65 s each on one H100.", "HSE06 relaxation and single point, in our DFT code, 2 runs (162 atoms): 21 to 28 s each on one H100.", "r²SCAN force constants by finite differences, in our DFT code, 3 runs (162 atoms): 169 to 439 s each on 8 vCPUs (AMD EPYC, AMD EPYC 9755).", "the molecule Cl₂ in each method, with its modes, in our DFT code (2 atoms): 152 s on 8 vCPUs (AMD EPYC).", "the molecule O₂ in each method, in our DFT code (2 atoms): 66 s on one H200.", "rough r²SCAN relaxations of a search, in our DFT code (162 atoms): 46 s on 8 vCPUs (AMD EPYC).", "r²SCAN relaxation and single point, in our DFT code (162 atoms): 17 s on one H200.", "single points in HSE06, DD-PBE0, HISS, with the search for lower states, in our DFT code (162 atoms): 48 s on one H200.", "HSE06 relaxation and single point, in our DFT code (162 atoms): 26 s on one H200.", "single points in r²SCAN, HSE06, DD-PBE0, HISS, with the search for lower states, in our DFT code (162 atoms): 128 s on one H200.", "single points in HSE06, with the search for lower states, in our DFT code (162 atoms): 34 s on one H200."]}